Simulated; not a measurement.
{"material": "amorphous Si₅₆N₄₄ at 2.637 g/cm³", "family": "covalent amorphous films", "design": {"base": "Si", "second": "N", "second_percent": 44, "third": null, "third_percent": 0, "fourth": null, "fourth_percent": 0, "packing": 94}, "nominal_atomic_percent": {"N": 44.0, "Si": 56.0}, "method": "One cell of this glass, which learned potentials quenched from the melt and DFT then relaxed. One cell's values scatter about the glass's. Springs hindered gas molecules from forming while it was hot, and where there is Si they also hinder any O from bonding to C or H. The density is an input. So fast a quench leaves far more dangling bonds than a real film has, and the composition may really crystallise or unmix. VASP then calculated the cells in r²SCAN+rVV10 at one k-point, without spin. A cell counts as relaxed if no force is over 0.15 eV/Å. A learned potential proposes how the ions follow a strain or a field, and directions in which it slides are pinned. That can leave one cell's modulus a fifth too high. The moduli are Voigt's averages, an upper bound. Neighbours are counted within 0.4 Å of the sum of their covalent radii but not across four-membered rings, and their means are over the atoms other than hydrogen. The mean bond length averages each kind of bond's median, and leaves out bonds to hydrogen. The formation energy is from the elements' crystals and molecules, whose runs had their own cutoff and k-meshes, with no correction. The electrons' responses are plain r²SCAN's. The spectrum is of independent electrons on a finer mesh, with the empty bands raised by HSE06's shift. The index is at 633 nm, from ε∞ in a finite field, with that spectrum's dispersion. A defect's absorption can pull a cell's index below √ε∞.", "check_against_measurements": {"summary": "Against measurements on deposited films, at their measured densities, this method's mean error, and its root-mean-square error in a change, were: Young's modulus 15% high and 31% (9 cases, and 4 with no value); index 31% high and 76% (10 cases, and 7 with no value); dielectric constant κ 4% low and 23% (13 cases, and 1 with no value). Over amorphous materials of all sorts, they were 1% high and 2% for 50 bond lengths, and 1% high and 13% for 53 coordination numbers. The index did no better than predicting no change. No formation energy or thermal conductivity was compared.", "properties": {"Young's modulus": {"bar": "missed, with an error in a change of 31%, against a bar of 22% and 143% for predicting no change", "least_change_taken_as_resolved": "37%"}, "dielectric constant κ": {"bar": "missed, with an error in a change of 23%, against a bar of 15% and 40% for predicting no change", "least_change_taken_as_resolved": "27%"}, "mean bond length": {"bar": "missed, with an error in a change of 2.7% among films, against a bar of 2% and 22% for predicting no change", "least_change_taken_as_resolved": "4%"}, "mean coordination number": {"bar": "missed, with an error in a change of 13% (15% among films), against a bar of 10% and 69% for predicting no change", "least_change_taken_as_resolved": "17%"}}, "failed": {"refractive index": "an error in a change of 76%, against a bar of 3.5% and 18% for predicting no change"}}, "atoms_in_the_cell": {"N": 44, "Si": 56}, "density_g_per_cm3": 2.637, "youngs_modulus_gpa": 177.961, "mean_coordination": 3.54, "mean_bond_length_angstrom": 1.91, "formation_energy_ev_per_atom": -0.694, "pressure_gpa": -1.787, "static_dielectric_constant": 10.024, "refractive_index": 2.72, "bulk_modulus_gpa": 120.322, "shear_modulus_gpa": 70.986, "electronic_dielectric_constant": 6.892, "hse06_gap_between_levels_at_gamma_ev": 0.838, "failures": [], "structure_from_the_learned_potential": {"cubic_cell_side_angstrom": 11.129, "positions_angstrom": {"N": [[2.648, 4.823, 2.513], [4.72, 6.588, 2.599], [8.216, 10.573, 2.613], [2.754, 2.244, 2.152], [4.519, 8.709, 0.85], [0.992, 1.234, 3.849], [4.2, 10.928, 10.003], [0.176, 3.472, 1.851], [10.735, 0.546, 1.289], [0.265, 10.882, 9.314], [6.725, 10.002, 0.379], [6.749, 8.422, 2.832], [9.541, 5.5, 11.1], [3.564, 5.732, 4.96], [2.401, 3.234, 4.863], [1.655, 5.913, 9.115], [2.531, 8.38, 5.584], [9.971, 6.298, 6.012], [4.543, 2.346, 10.925], [0.02, 8.025, 10.246], [5.23, 9.226, 8.136], [3.963, 0.871, 4.431], [5.308, 6.922, 9.923], [0.859, 4.411, 6.767], [8.901, 0.02, 10.095], [2.082, 1.692, 9.442], [10.93, 6.469, 1.677], [2.126, 7.524, 2.819], [10.941, 3.768, 9.269], [1.904, 3.831, 11.024], [2.968, 8.404, 9.63], [10.668, 8.026, 3.958], [9.835, 3.832, 4.796], [7.664, 8.676, 9.198], [0.834, 8.455, 7.898], [2.586, 10.474, 7.701], [8.899, 8.579, 0.628], [0.795, 5.564, 4.244], [4.172, 9.296, 3.497], [3.026, 6.405, 0.328], [9.591, 1.565, 3.287], [4.402, 0.175, 1.618], [0.46, 10.286, 5.706], [1.176, 1.54, 6.854]], "Si": [[7.035, 6.132, 7.383], [0.398, 5.06, 8.298], [1.473, 0.557, 8.309], [9.306, 7.082, 4.583], [7.422, 8.481, 4.512], [4.991, 10.318, 0.349], [2.501, 8.866, 3.846], [10.12, 7.265, 0.316], [7.585, 3.004, 9.264], [3.119, 6.36, 2.017], [2.609, 1.836, 3.852], [2.334, 4.816, 4.211], [6.669, 3.997, 3.926], [1.463, 7.622, 9.276], [8.029, 0.73, 8.684], [5.998, 3.37, 11.003], [1.996, 3.07, 6.559], [8.869, 4.832, 3.619], [7.127, 1.925, 5.146], [11.062, 1.882, 2.49], [10.161, 4.891, 1.583], [8.873, 8.676, 7.929], [6.385, 2.675, 2.095], [0.302, 0.89, 5.498], [7.002, 0.606, 3.173], [1.898, 3.634, 1.574], [2.712, 5.153, 10.288], [3.992, 7.64, 10.779], [3.709, 9.741, 8.813], [9.826, 11.039, 2.706], [4.749, 10.921, 3.288], [4.303, 1.881, 1.443], [5.993, 4.116, 7.897], [9.48, 2.124, 4.945], [3.821, 1.503, 9.63], [8.084, 9.656, 10.515], [5.124, 5.796, 4.117], [10.562, 0.664, 10.665], [7.661, 9.263, 1.681], [9.429, 6.363, 7.644], [1.623, 9.372, 6.673], [8.104, 10.147, 6.174], [5.964, 7.232, 5.701], [9.411, 4.53, 9.675], [10.826, 9.262, 8.965], [3.621, 7.089, 6.053], [6.188, 7.856, 8.761], [0.556, 6.907, 3.157], [5.032, 5.175, 9.758], [5.077, 8.239, 2.441], [5.029, 1.11, 5.934], [6.166, 10.572, 7.399], [0.21, 9.656, 4.042], [4.185, 2.631, 7.506], [10.928, 4.965, 5.495], [0.824, 2.676, 10.173]]}}, "structure_relaxed_by_dft": {"cubic_cell_side_angstrom": 11.129, "positions_angstrom": {"N": [[2.631, 4.821, 2.508], [4.699, 6.578, 2.581], [8.216, 10.567, 2.614], [2.762, 2.237, 2.161], [4.536, 8.709, 0.842], [0.998, 1.261, 3.867], [4.21, 10.941, 9.996], [0.175, 3.463, 1.863], [10.699, 0.575, 1.273], [0.233, 10.891, 9.314], [6.732, 9.993, 0.365], [6.747, 8.427, 2.834], [9.519, 5.513, 0.019], [3.543, 5.741, 4.941], [2.463, 3.228, 4.866], [1.782, 5.922, 9.072], [2.513, 8.427, 5.569], [9.982, 6.288, 6.06], [4.521, 2.354, 10.936], [0.051, 8.006, 10.258], [5.21, 9.199, 8.11], [3.994, 0.864, 4.438], [5.292, 6.9, 9.908], [0.932, 4.403, 6.744], [8.837, 0.04, 10.071], [2.057, 1.713, 9.458], [10.931, 6.469, 1.7], [2.108, 7.525, 2.831], [10.914, 3.869, 9.253], [1.886, 3.851, 11.022], [2.98, 8.427, 9.632], [10.656, 8.024, 3.987], [9.832, 3.83, 4.818], [7.633, 8.65, 9.172], [0.848, 8.466, 7.907], [2.578, 10.492, 7.71], [8.903, 8.585, 0.612], [0.786, 5.553, 4.248], [4.166, 9.286, 3.489], [2.994, 6.435, 0.33], [9.6, 1.541, 3.318], [4.41, 0.167, 1.625], [0.464, 10.304, 5.695], [1.192, 1.546, 6.858]], "Si": [[7.054, 6.086, 7.308], [0.457, 5.146, 8.245], [1.457, 0.569, 8.322], [9.304, 7.056, 4.637], [7.412, 8.466, 4.529], [4.999, 10.322, 0.343], [2.474, 8.898, 3.802], [10.13, 7.245, 0.32], [7.586, 3.042, 9.262], [3.088, 6.364, 2.012], [2.627, 1.832, 3.86], [2.314, 4.798, 4.207], [6.678, 3.976, 3.891], [1.49, 7.615, 9.275], [7.755, 0.769, 8.884], [6.026, 3.322, 11.023], [2.037, 3.064, 6.563], [8.884, 4.832, 3.64], [7.112, 1.966, 5.173], [11.068, 1.885, 2.509], [10.15, 4.896, 1.596], [8.882, 8.564, 7.939], [6.415, 2.611, 2.087], [0.299, 0.911, 5.512], [7.026, 0.601, 3.228], [1.892, 3.622, 1.568], [2.748, 5.155, 10.304], [3.992, 7.646, 10.777], [3.708, 9.755, 8.811], [9.826, 11.038, 2.691], [4.783, 10.903, 3.296], [4.304, 1.872, 1.453], [5.953, 4.132, 7.932], [9.469, 2.129, 4.968], [3.806, 1.519, 9.635], [8.08, 9.608, 10.488], [5.113, 5.735, 4.064], [10.524, 0.702, 10.631], [7.659, 9.263, 1.672], [9.505, 6.294, 7.745], [1.607, 9.399, 6.685], [8.147, 10.057, 6.174], [5.987, 7.139, 5.635], [9.35, 4.658, 9.624], [10.816, 9.245, 8.982], [3.723, 7.241, 5.746], [6.177, 7.801, 8.706], [0.541, 6.898, 3.177], [5.056, 5.149, 9.841], [5.081, 8.222, 2.43], [5.034, 1.103, 5.964], [6.193, 10.5, 7.357], [0.176, 9.649, 4.049], [4.191, 2.628, 7.535], [10.939, 4.96, 5.523], [0.779, 2.747, 10.138]]}}, "run_times": ["melt and quenches on learned NEPs in LAMMPS, and an anneal on PET-MAD-S 1.6, 6 runs (100 atoms): 2,370 to 2,580 s each on 4 vCPUs (Intel Xeon).", "r²SCAN+rVV10 relaxation in VASP, 6 runs (100 atoms): 295 to 1,048 s each on 16 vCPUs (AMD EPYC, Intel Xeon).", "r²SCAN response to a field in VASP, 4 runs (100 atoms): 718 to 1,931 s each on 16 vCPUs (AMD EPYC, Intel Xeon).", "r²SCAN+rVV10 force constants in VASP, 3 runs (100 atoms): 451 to 1,068 s each on 16 vCPUs (AMD EPYC, Intel Xeon).", "r²SCAN+rVV10 elastic constants in VASP, 6 runs (100 atoms): 602 to 1,130 s each on 16 vCPUs (AMD EPYC, Intel Xeon).", "HSE06 levels in VASP, 4 runs (100 atoms): 103 to 436 s each on 16 vCPUs (AMD EPYC).", "r²SCAN optical spectrum in VASP, 4 runs (100 atoms): 268 to 978 s each on 16 vCPUs (AMD EPYC, Intel Xeon).", "r²SCAN response to a field in VASP (again, by damped steps, as the Born charges had missed their sum rule), 2 runs (100 atoms): 1,747 to 3,431 s each on 16 vCPUs (AMD EPYC).", "r²SCAN+rVV10 force constants in VASP, with no result: 230 s on 16 vCPUs (Intel Xeon)."]}